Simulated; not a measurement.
{"title": "Ga dissolved in Ru₂Al₃", "series": ["Ga in intermetallic compounds, on a host atom's site", "Guests in Ru₂Al₃, on the Al site", "Guests in Ru₂Al₃, on the Ru site"], "method": "Plane-wave PAW DFT in our DFT code, in a neutral periodic cell of the ideal crystal, of fixed size, at 0 K, with no zero-point energy or spin–orbit coupling. The learned potential PET-MAD-S 1.6 proposed starting structures, and gives none of the values. r²SCAN relaxed them with quicker settings: a 2×2×2 k-mesh, a smearing of 0.2 eV, coarser grids, larger cores for a host's late metals, and plane waves that fade out around 390 eV. r²SCAN's energies are single points at those structures, on a 5×5×5 mesh (interpolated from a coarser one) with that cutoff at 450 eV and a search for lower electronic and magnetic states, and are extrapolated from a smearing of 0.1 eV to none. PBEsol, RPBE and optB86b-vdW gave single points on the coarse mesh, with spin only where r²SCAN has moments and with those structures stretched to each one's own lattice, and take r²SCAN's correction for the mesh.", "definitions": "A solution energy is that of putting one guest atom in the crystal, and is positive where that costs energy. The guest comes from orthorhombic (α) Ga. A removed host atom goes to a reservoir at either of two limits. Each is where the host meets that pure element (hexagonal close-packed Ru; face-centred cubic Al) or, if that comes first, where the other element's vacancies cost nothing. Each method has its own limits, which are named as in r²SCAN. These are outer bounds, which ignore antisites, the host's other compounds and any that the guest would form. A relaxation volume is by how much the defect would swell the crystal at a fixed shape (which the bulk modulus also assumes), from the cell's pressure. The strain energy is roughly what that swelling would take off the solution energy, and hasn't been taken off. A route's highest saddle includes the making of any vacancy, and so is its activation energy in equilibrium, along its easiest direction. Routes and sites that aren't listed aren't compared, and may be lower.", "known_errors": "These solution energies haven't been checked against measurements. In compounds, activation energies were on average 51% off the measured ones, and 9 of 10 were too high. That misses our mark for the values. In tests, a final mesh 1.6 times as dense moved 9 solution energies by 0.03 eV on average (0.9% of their size, and 0.06 eV at most). Cells of twice the size moved 15 solution energies by 0.05 eV on average (1.4% of their size, and 0.19 eV at most). VASP in our DFT code's place moved 9 solution energies by 0.01 eV on average (0.3% of their size, and 0.03 eV at most).", "doubts": ["Some of these results are doubtful; see the notes after them."], "host": {"name": "Ru₂Al₃", "structure": "Os₂Al₃ type", "space_group": "I4/mmm (139)", "r²SCAN lattice constants, Å": [3.077, 3.077, 14.287], "r²SCAN bulk modulus, GPa": 194, "supercell": "125 sites, at least 13.01 Å from their images", "formation energy, eV per atom": {"r²SCAN": -0.77, "PBEsol": -0.67, "RPBE": -0.67, "optB86b-vdW": -0.67}, "r²SCAN mean Bader charges, e": {"Ru": -2.96, "Al": 1.98}, "r²SCAN chemical potentials, in eV from the pure elements'": {"Ru-rich": {"Ru": 0.0, "Al": -1.28}, "Al-rich": {"Ru": -1.91, "Al": 0.0}}}, "sites": {"on the Ru site": {"solution energy, eV": {"against pure Ru": {"r²SCAN": 1.81, "PBEsol": 1.61, "RPBE": 1.77, "optB86b-vdW": 1.75}, "Ru-rich": {"r²SCAN": 1.81, "PBEsol": 1.61, "RPBE": 1.77, "optB86b-vdW": 1.75}, "Al-rich": {"r²SCAN": -0.11, "PBEsol": -0.06, "RPBE": 0.08, "optB86b-vdW": 0.08}}, "agreement": "r²SCAN, PBEsol, RPBE and optB86b-vdW put its value against pure Ru from 1.61 to 1.81 eV, a spread of 11% of r²SCAN's value.", "in r²SCAN": {"guest's nearest atoms' distances, Å": {"Al": [2.66, 2.67, 2.67, 2.67, 2.73, 2.74, 2.74, 2.74, 3.09], "Ru": [2.75, 3.01, 3.01, 3.02, 3.02]}, "guest's moment, μB": 0.0, "relaxation volume, Å³": 4.3, "those distances in the perfect crystal, Å": {"Al": [2.51, 2.51, 2.51, 2.51, 2.65, 2.65, 2.65, 2.65, 2.86], "Ru": [3.02, 3.08, 3.08, 3.08, 3.08]}, "guest's distance from the site, Å": 0.12, "largest move of a host atom, Å": 0.16, "strain energy of the fixed cell, eV": 0.01, "atoms around the guest (x y z from it, Å)": "Al 1.59 1.58 1.44; Al -1.59 1.58 1.44; Al 1.58 -1.59 1.44; Al -1.59 -1.59 1.44; Al 1.64 1.64 -1.45; Al -1.64 1.64 -1.45; Al 1.64 -1.64 -1.45; Al -1.64 -1.64 -1.45; Ru 0.00 0.00 -2.75; Ru 0.00 3.01 0.12; Ru 3.01 0.00 0.12; Ru -3.02 0.00 0.12; Ru 0.00 -3.02 0.12; Al 0.00 0.00 3.09"}}, "on the Al site": {"solution energy, eV": {"against pure Al": {"r²SCAN": 0.62, "PBEsol": 0.48, "RPBE": 0.61, "optB86b-vdW": 0.58}, "Ru-rich": {"r²SCAN": -0.65, "PBEsol": -0.64, "RPBE": -0.51, "optB86b-vdW": -0.54}, "Al-rich": {"r²SCAN": 0.62, "PBEsol": 0.48, "RPBE": 0.61, "optB86b-vdW": 0.58}}, "agreement": "r²SCAN, PBEsol, RPBE and optB86b-vdW put its value against pure Al from 0.48 to 0.62 eV, a spread of 23% of r²SCAN's value.", "in r²SCAN": {"guest's nearest atoms' distances, Å": {"Ru": [2.53, 2.53, 2.53, 2.53, 2.83], "Al": [2.67, 2.67, 2.67, 2.67, 2.82, 3.09, 3.09, 3.09, 3.09]}, "guest's Bader charge, e": 0.03, "guest's Bader volume, Å³": 13.2, "guest's moment, μB": 0.0, "relaxation volume, Å³": 0.2, "those distances in the perfect crystal, Å": {"Ru": [2.51, 2.51, 2.51, 2.51, 2.86], "Al": [2.7, 2.7, 2.7, 2.7, 2.77, 3.08, 3.08, 3.08, 3.08]}, "guest's distance from the site, Å": 0.05, "largest move of a host atom, Å": 0.02, "strain energy of the fixed cell, eV": 0.0, "atoms around the guest (x y z from it, Å)": "Ru -1.54 -1.54 1.30; Ru 1.54 -1.54 1.30; Ru -1.54 1.54 1.30; Ru 1.54 1.54 1.30; Al 1.53 -1.53 -1.55; Al -1.54 -1.53 -1.55; Al 1.53 1.54 -1.55; Al -1.54 1.54 -1.55; Al 0.00 0.00 2.82; Ru 0.00 0.00 -2.83; Al 0.00 -3.09 0.05; Al 3.09 0.00 0.05; Al -3.09 0.00 0.05; Al 0.00 3.09 0.05", "each Wyckoff site's energy over the lowest, with the quicker settings, eV": [["2a", 0.09], ["4e", 0.0]]}}}, "compared": {"Ru-rich": {"lowest of these sites": {"r²SCAN": "Al site", "PBEsol": "Al site", "RPBE": "Al site", "optB86b-vdW": "Al site"}, "each route's highest saddle over the guest on its lowest site, eV": {"by Ru vacancies": {"r²SCAN": 8.04, "PBEsol": 7.57, "RPBE": 7.27, "optB86b-vdW": 7.43}, "by Al vacancies": {"r²SCAN": 2.89, "PBEsol": 2.83, "RPBE": 2.53, "optB86b-vdW": 2.63}}, "lowest of these routes": {"r²SCAN": "by Al vacancies", "PBEsol": "by Al vacancies", "RPBE": "by Al vacancies", "optB86b-vdW": "by Al vacancies"}}, "Al-rich": {"lowest of these sites": {"r²SCAN": "Ru site", "PBEsol": "Ru site", "RPBE": "Ru site", "optB86b-vdW": "Ru site"}, "each route's highest saddle over the guest on its lowest site, eV": {"by Ru vacancies": {"PBEsol": 3.64, "RPBE": 3.32, "optB86b-vdW": 3.48}, "by Al vacancies": {"r²SCAN": 4.89, "PBEsol": 4.49, "RPBE": 4.18, "optB86b-vdW": 4.25}}, "lowest of these routes": {"r²SCAN": "by Ru vacancies", "PBEsol": "by Ru vacancies", "RPBE": "by Ru vacancies", "optB86b-vdW": "by Ru vacancies"}}}, "notes_on_the_results": {"doubts": ["The route by Ru vacancies has doubts, which its own record lists.", "The route by Al vacancies has doubts, which its own record lists."]}, "run_times": ["r²SCAN relaxation of the perfect supercell, in our DFT code (125 atoms): 48 s on 16 vCPUs (AMD EPYC).", "r²SCAN single points at the full cutoff, on the fine mesh with a search for lower electronic states, and on the coarse mesh, in our DFT code, 3 runs (125 atoms): 29 to 32 s each on one H100.", "single points in PBEsol, RPBE, optB86b-vdW, in our DFT code, 3 runs (125 atoms): 10 to 13 s each on one H100.", "relaxations of a reference crystal or molecule in each functional, in our DFT code, 8 runs (1 to 8 atoms): 5 to 183 s each on 8 vCPUs (AMD EPYC).", "a search for single sites' forms with the learned potential PET-MAD-S 1.6, which only proposes structures, 2 runs (125 atoms): 111 to 138 s each on 4 vCPUs (AMD EPYC).", "r²SCAN relaxations of one site, in our DFT code, 2 runs (125 atoms): 60 to 127 s each on 8 vCPUs (AMD EPYC 9755)."]}